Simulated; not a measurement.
{"formula": "BiTiSe2", "space_group": "P2/c", "property": "magnetic ground state among collinear orders", "method": {"name": "r²SCAN", "program": "dft", "known_error": "On metals with no moment on V to Ni or in an f shell in our tests, it told rightly whether a magnet has a net moment or is an antiferromagnet in 4 of 7, gave moments to 7 of 18 that have no magnetic order, and made weak magnets' moments several times too large. Its competing phases and elements may have used any of our builds. Put on one zero, their energies agreed within 0.13 meV per atom in nine of ten, but about one magnetic run in fifty ended in another state."}, "notes": ["The moments are spins alone, and a site's is that within a sphere whose radius is about 0.4 of its atom's shortest bond.", "The values with spin–orbit coupling rest on a further run, with no atom moved and the spins started along c. All the others leave it out."], "caution": "Some of these results are doubtful; see the notes after them.", "values": {"magnetic_order": "antiferromagnetic", "kind_of_order_is_decided_in_this_method": false, "net_moment_μB_per_formula_unit": 0.0, "site_moments_μB": {"Ti": [0.29, -0.29]}, "with_spin_orbit": {"sizes_of_spin_moments_μB": {"Ti": 0.0}}, "without_it_on_the_same_k_points": {"sizes_of_spin_moments_μB": {"Ti": 0.32}}, "list_of_orders": [{"order": "parallel spins", "energy_meV_per_magnetic_atom": 0}, {"order": "no moments", "energy_meV_per_magnetic_atom": 0.2}, {"order": "the ground state's order (spins opposed in 1/3 of the Ti–Ti pairs at 3.58 Å and half at 9.18 Å)", "energy_meV_per_magnetic_atom": 6.4}, {"order": "spins opposed in none of the Ti–Ti pairs at 3.58 Å and all at 9.18 Å (0.4 μB on Ti)", "energy_meV_per_magnetic_atom": 8.4}]}, "structure": {"cell": {"a": 9.227, "b": 3.558, "c": 6.231, "beta": 103.81}, "sites": [["Bi", "2e", 0, 0.1648, 0.25], ["Ti", "2f", 0.5, 0.7477, 0.25], ["Se", "4g", 0.3303, 0.2444, 0.3576]], "relaxed_in": "r²SCAN", "starting_structure": "a calculated one from the Alexandria database"}, "ground_state": {"method": "r²SCAN", "program": "dft", "energy_above_hull_meV_per_atom": 70}, "notes_on_the_results": {"notes": ["By their coarse meshes of k-points, the list's energies can be several meV off.", "The magnetic order is undecided, since the lowest states are too close to rank with confidence. The values are for one of them. Spins are parallel out to 3.56 Å, and opposed in half of the Ti–Ti pairs at 3.58 Å and in half at 3.60 Å. The spins form (001) layers 3.0 Å apart, two up and two down. DFT often gives a metal weak moments that the real one lacks, so this one's may not be real.", "This is the lowest state found from 11 collinear starts. The list's distances and energies, per Ti, are from rougher runs with fewer k-points, on the structure relaxed from parallel spins. With the two compared states relaxed and with the full k-points, this state lies 0.4 meV per Ti below the state without moments.", "In its magnetic order, a distortion strains the crystal by up to 0.5% and shifts atoms by up to 0.03 Å, which is averaged out in the structure that is given.", "The moments vanish in a run with spin–orbit coupling, so the magnetic order that is given may exist only without it."]}}